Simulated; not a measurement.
{"formula": "TiNiP", "space_group": "P2_1/m", "property": "electric field gradients and quadrupole couplings", "method": {"name": "r²SCAN", "program": "our DFT code", "known_error": "In our tests on 74 crystals, 83 quadrupole couplings of various elements lay typically 10% from the measured ones, and within 25% four times in five, though small ones can be far off."}, "notes": ["The gradients are for atoms at rest. Vzz is the tensor's principal value of largest size. A coupling is the size of eQVzz/h, for the isotope's tabulated quadrupole moment Q (Stone, IAEA, INDC(NDS)-0833, 2021). A site's number counts its element's sites in the structure's order."], "caution": "Some of these results are doubtful; see the notes after them.", "values": {"sites": {"Ti1": {"Vzz_1e21_V_per_m2": 0.92, "asymmetry": 0.47, "Vzz_axis": "along b", "isotope": "49Ti", "quadrupole_coupling_size_MHz": 5.47, "highest_NQR_line_MHz": 1.15}, "Ti2": {"Vzz_1e21_V_per_m2": -1.23, "asymmetry": 0.62, "Vzz_axis": "at 19° to its shortest bond (to P)", "isotope": "49Ti", "quadrupole_coupling_size_MHz": 7.33, "highest_NQR_line_MHz": 1.51}, "Ti3": {"Vzz_1e21_V_per_m2": -1.77, "asymmetry": 0.45, "Vzz_axis": "towards a neighbouring P", "isotope": "49Ti", "quadrupole_coupling_size_MHz": 10.6, "highest_NQR_line_MHz": 2.22}, "Ni1": {"Vzz_1e21_V_per_m2": 1.21, "asymmetry": 0.37, "isotope": "61Ni", "quadrupole_coupling_size_MHz": 4.74, "highest_NQR_line_MHz": 2.42}, "Ni2": {"Vzz_1e21_V_per_m2": 2.2, "asymmetry": 0.03, "isotope": "61Ni", "quadrupole_coupling_size_MHz": 8.62, "highest_NQR_line_MHz": 4.31}, "Ni3": {"Vzz_1e21_V_per_m2": 1.53, "asymmetry": 0.14, "isotope": "61Ni", "quadrupole_coupling_size_MHz": 5.99, "highest_NQR_line_MHz": 3.0}, "P1": {"Vzz_1e21_V_per_m2": 3.61, "asymmetry": 0.17}, "P2": {"Vzz_1e21_V_per_m2": -3.45, "asymmetry": 0.51}, "P3": {"Vzz_1e21_V_per_m2": -1.76, "asymmetry": 0.45}}}, "structure": {"cell": {"a": 6.033, "b": 3.554, "c": 10.361, "beta": 90.57}, "sites": [["Ti", "2e", 0.0265, 0.25, 0.1158], ["Ti", "2e", 0.1533, 0.25, 0.4216], ["Ti", "2e", 0.5305, 0.25, 0.2097], ["Ni", "2e", 0.1302, 0.25, 0.703], ["Ni", "2e", 0.5095, 0.25, 0.587], ["Ni", "2e", 0.648, 0.25, 0.956], ["P", "2e", 0.2673, 0.25, 0.9165], ["P", "2e", 0.7386, 0.25, 0.412], ["P", "2e", 0.7677, 0.25, 0.7483]], "relaxed_in": "r²SCAN", "starting_structure": "a calculated one from the Alexandria database"}, "ground_state": {"method": "r²SCAN", "program": "our DFT code", "energy_above_hull_meV_per_atom": 22, "magnetic_order": "none"}, "notes_on_the_results": {"notes": ["The gradient at Ni1, Ni2 and Ni3 is less sure than the known error says. In our repeats of gradients over 0.3 × 10²¹ V/m² that passed our other checks, our DFT code's and VASP's sizes differed by over a quarter at 17 of 48 sites of Ni and 12 of 44 of Ir, against 4% of all others.", "At Ni1, Ni2, Ni3, P1, P2 and P3, a coarser mesh of k-points may change the gradient by up to a quarter, or by 0.04 × 10²¹ V/m² where it is small.", "The remaining notes are on the crystal's structure and ground state.", "The crystal lies 22 meV per atom above another structure of this formula, one from the Materials Project in space group Pnma."]}, "run_times": {"this_property": ["Our DFT code, r²SCAN single point with electric field gradients, 2 runs (18 atoms): 38 s (392 k-points) and 2.1 min (832 k-points) on 16 vCPUs (Intel Xeon)."]}}